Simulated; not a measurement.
{"formula": "K2SiO2(NH2)2", "space_group": "P2_1/c", "property": "band gap", "method": {"name": "HSE06, without phonons or spin–orbit coupling, but for the values that name the coupling", "program": "dft"}, "values": {"band_gap_eV": 5.67, "gap_type": "direct", "valence_top_at": "Γ", "conduction_bottom_at": "Γ", "least_direct_gap_eV": 5.67, "band_gap_with_spin_orbit_eV": 5.67}, "structure": {"cell": {"a": 6.621, "b": 9.942, "c": 7.582, "beta": 90.99}, "sites": [["K", "4e", 0.1523, 0.0647, 0.3403], ["K", "4e", 0.163, 0.6941, 0.5241], ["Si", "4e", 0.2885, 0.0768, 0.7543], ["O", "4e", 0.1016, 0.1661, 0.6816], ["O", "4e", 0.2803, 0.5792, 0.2001], ["N", "4e", 0.2857, 0.0951, 0.9863], ["N", "4e", 0.4734, 0.6384, 0.813], ["H", "4e", 0.246, 0.1878, 0.0327], ["H", "4e", 0.4124, 0.0687, 0.0552], ["H", "4e", 0.4449, 0.6219, 0.9432], ["H", "4e", 0.4483, 0.7378, 0.7872]], "relaxed_in": "r²SCAN", "starting_structure": "a calculated one from the Materials Project"}, "ground_state": {"method": "r²SCAN", "program": "dft", "energy_above_hull_meV_per_atom": 0, "band_gap_eV": 4.67, "magnetic_order": "none"}, "notes_on_the_results": {"notes": ["Spin–orbit coupling doesn't change the gap in r²SCAN on this structure, and so is taken not to change HSE06's."], "on_the_method": {"known_error": "In our tests on crystals other than halides to which it gave 4 to 6 eV, HSE06 missed 14 measured band gaps by 0.4 eV on average, nearly always too narrow, and 28 edges of absorption by as much, either way."}}, "run_times": {"this_property": ["HSE06 single point with band energies (44 atoms, 12 k-points, bands at 7 k-points): 34 s on 16 vCPUs (AMD EPYC).", "r²SCAN+SOC single point with band energies (44 atoms, 24 k-points, with a search for the band edges over many further k-points): 26 s on 16 vCPUs (AMD EPYC).", "Together these used 16 vCPU-minutes.", "Of these, the runs added for a study of the band edges with spin–orbit coupling (methods run: r²SCAN+SOC) used 6.9 vCPU-minutes.", "A calculation may also rest on runs that weren't added for it."]}}